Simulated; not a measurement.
{"formula": "TbCrO4", "space_group": "I4_122", "property": "refractive index and optical absorption", "method": {"name": "r²SCAN+U by independent particles, moved to HSE06's gap, without excitons, local fields, phonons or spin–orbit coupling", "program": "our DFT code", "known_error": "We have no test on magnets or with 4f electrons held in the core, and in our tests on 54 other crystals with direct gaps over 1.2 eV, it missed the refractive index measured below the gap by 3% on average."}, "notes": ["HSE06 can hold up moments and open a false gap in a compound that is really a metal, as many with one d electron or a mixed valence are.", "The onsets share the error of HSE06's gap. In our tests on 44 magnetic insulators of 3d metals, HSE06 missed the measured gap, mostly an edge of absorption, by 0.7 eV on average, and was usually too wide.", "Coordinates of k are in the reciprocal axes of the conventional cell.", "The remaining notes are on the crystal's structure and ground state.", "Tb is calculated as trivalent, with its 4f electrons held in the core, so their moment and levels are left out. Its PAW file is pslibrary's, regenerated with an added f projector that was set by agreement with VASP.", "r²SCAN+U can choose the wrong magnetic order, or give one to a crystal that really has none.", "With a U, an order of the d orbitals can distort a crystal far more than it really does."], "caution": "Some of these results are doubtful; see the notes after them.", "values": {"refractive_index_at_long_wavelengths": 2.15, "electronic_permittivity": 4.62, "refractive_index_at_589_nm": 2.49, "refractive_index_at_589_nm_by_polarisation": {"across c": 2.43, "along c": 2.61}, "birefringence_at_long_wavelengths": 0.179, "birefringence_at_589_nm": 0.175, "abbe_number": null, "onset_of_direct_absorption_at_1_per_μm_eV": 2.31, "onset_above_band_gap_eV": 0.31, "onset_of_direct_absorption_at_10_per_μm_eV": 2.37, "direct_absorption_at_589_nm_per_μm": 0, "efficiency_of_an_ideal_solar_cell_0.5_μm_thick_by_direct_absorption_percent": 9.3}, "structure": {"cell": {"a": 7.14, "c": 6.255}, "sites": [["Tb", "4a", 0, 0, 0], ["Cr", "4b", 0, 0, 0.5], ["O", "16g", 0.005, 0.6822, 0.9235]], "relaxed_in": "r²SCAN+U (U = 1 eV on Cr)", "starting_structure": "a measured one from the Crystallography Open Database"}, "ground_state": {"method": "r²SCAN+U", "program": "our DFT code", "energy_above_hull_meV_per_atom": 0, "magnetic_order_without_4f_moments": "ferromagnetic"}, "notes_on_the_results": {"notes": ["Every transition is moved up by 1.70 eV, which makes the least direct gap 2.31 eV, as in HSE06. The band gap in HSE06 is 2.01 eV, and without phonons nothing is absorbed between the two.", "The transition across r²SCAN+U's least direct gap, at a point near k = (0.33, 0.33, 0.22), is forbidden or nearly so: its Kane energy 2|p|²/m is under 0.01 eV. No transition at that point up to 3.0 eV higher has a mean Kane energy of 1 eV. But absorption is strong just above that gap, so the transition across the least direct gap doesn't describe the edge.", "Up to 9 eV, the mean ε₂, smoothed, has 5 peaks, of which the lowest in energy and the most prominent are 6.3 at 2.5 eV, 2.7 at 4.7 eV, 3.2 at 5.7 eV and 5.9 at 7.7 eV.", "The mean index doesn't rise from 656 nm to 486, where it is 2.35 and 1.34, so it has no Abbe number.", "Sunlight (AM1.5G) offers 14.5 mA/cm² above the band gap of 2.01 eV, of which a film 500 nm thick on a mirror, with no reflection at its front, absorbs 6.0 by direct transitions. With only the radiative loss of a perfect absorber with that gap, a film's efficiency would be 9.3%. With so indirect a gap a real film also absorbs with a phonon's help, as silicon does, and could be far more efficient. That is as uncertain as the absorption near the edge.", "The shift exceeds the gap that it corrects, so the strength of the absorption near the edge is uncertain. Where that absorption is strong, the index is uncertain too, even at long wavelengths. In a magnet one shift for all transitions is crude, and those within an ion's own shell, which colour many such crystals, are missing. The 4f electrons of Tb are held in the core, so every transition from or to them is missing, and the real crystal can absorb light below these onsets.", "The remaining notes are on the crystal's structure and ground state.", "The crystal's structure is within 0.1 Å of space group I4_1/amd.", "The crystal's relaxation began in space group I4_1/amd with 12 atoms in the primitive cell, and didn't keep that symmetry.", "In our tests on oxides of tetravalent or pentavalent Cr, so narrow a gap in r²SCAN with a U was typically a quarter of HSE06's. So it may be several times too narrow, though the only one that we could set against measurement was too wide."]}, "run_times": {"this_property": ["Our DFT code, HSE06 single point with band energies (12 atoms, 45 k-points, bands at 8 k-points, spin-polarised): 12 min on 16 vCPUs (AMD EPYC).", "Our DFT code, r²SCAN+U single point with independent-particle optics, 2 runs (12 atoms, 256 k-points, spin-polarised): 40 s (1 k-point for the optics, 36 empty bands) and 4.3 min (56 empty bands) on 4 vCPUs (AMD EPYC).", "Together these used 3.5 vCPU-hours."]}}